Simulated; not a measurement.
{"formula": "ZnAs2O4", "space_group": "P4_2/mbc", "property": "band gap under pressure", "method": {"name": "r²SCAN, from cells of slightly less and more volume with the shape and atoms relaxed, at 0 K", "program": "dft", "known_error": "In our tests of r²SCAN on nine mostly stiff crystals without moments, the gap's dE/d ln V was on average 1.0 eV from the measured one and its dE/dP 7 meV per GPa, though a soft crystal's error per GPa can be many times that."}, "notes": ["The remaining notes are on the crystal's structure and ground state.", "The gap in r²SCAN is typically 20 to 30% too narrow, by our tests."], "caution": "Some of these results are doubtful; see the notes after them.", "structure": {"cell": {"a": 8.404, "c": 5.656}, "sites": [["Zn", "4d", 0, 0.5, 0.25], ["As", "8h", 0.1698, 0.1911, 0], ["O", "8g", 0.1871, 0.6871, 0.25], ["O", "8h", 0.137, 0.3955, 0]], "relaxed_in": "r²SCAN", "starting_structure": "a calculated one from the Alexandria database"}, "values": {"gap_slope_with_pressure_meV_per_GPa": 12.7, "gap_slope_with_log_volume_eV": -0.73, "least_direct_gap_slope_with_log_volume_eV": -0.29, "hydrostatic_bulk_modulus_GPa": 57.6}, "ground_state": {"method": "r²SCAN", "program": "dft", "energy_above_hull_meV_per_atom": 20, "band_gap_eV": 3.37, "magnetic_order": "none"}, "notes_on_the_results": {"notes": ["With 2% less and more volume (steps of 0.02 in ln V), and the shape and atoms relaxed, the pressure changes by +1.23 and −1.07 GPa, which is a bulk modulus of 57.6 GPa. Each 1% of volume changes a by 0.40% and c by 0.20%.", "The r²SCAN gap changes by +14 meV when squeezed and by −15 meV when stretched, so dE/d ln V is −0.73 eV and dE/dP is 12.7 meV per GPa.", "The least direct gap changes by +4 meV when squeezed and by −7 meV when stretched, so its dE/d ln V is −0.29 eV and its dE/dP is 5.0 meV per GPa.", "A slope of under 1 eV in the volume is within the method's error, so even its sign is unsure.", "The remaining notes are on the crystal's structure and ground state.", "The crystal lies 20 meV per atom above another structure of this formula, a measured one (COD 9001071) in space group P2_1/c."]}, "run_times": {"this_property": ["r²SCAN relaxation in a fixed cell, 5 runs (28 atoms, 175 k-points): from 8 s (2 steps) to 57 s (6 steps) on 16 vCPUs, summing to 2.9 min.", "r²SCAN single point with band energies, 3 runs (28 atoms, 24 k-points, bands at 31 k-points): 6 to 23 s each on 16 vCPUs, summing to 47 s.", "Together these used 58 vCPU-minutes."]}}